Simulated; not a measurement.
{"formula": "Y2RuAg", "space_group": "Fm-3m", "property": "Mössbauer parameters", "of": {"nucleus": "99Ru"}, "method": {"name": "r²SCAN", "program": "dft", "known_error": "In our tests its isomer shifts missed 11 measured ones by 0.06 mm/s on average, of a range of 1.9."}, "notes": ["The parameters are for atoms at rest. Velocities are for the γ ray of 89.4 keV.", "The isomer shift is against Ru metal, from the density at the nucleus by a straight line that is fitted to the measured shifts of 11 sites. Four of those are complex ions, which we calculated in salts of our own choice."], "structure": {"cell": {"a": 6.995}, "sites": [["Y", "8c", 0.25, 0.25, 0.25], ["Ru", "4a", 0, 0, 0], ["Ag", "4b", 0.5, 0.5, 0.5]], "relaxed_in": "r²SCAN", "starting_structure": "a calculated one from the Open Quantum Materials Database"}, "values": {"sites": {"Ru": {"isomer_shift_mm_per_s": 0.04, "quadrupole_coupling_mm_per_s": 0}}}, "ground_state": {"method": "r²SCAN", "program": "dft", "energy_above_hull_meV_per_atom": 58, "magnetic_order": "none"}, "notes_on_the_results": {"notes": ["By Löwdin's projections, Ru's d orbitals hold 7.62 electrons. These counts move charge from anions to cations, so they compare only between sites with like neighbours, and to about 0.03 electron.", "The remaining notes are on the crystal's structure and ground state.", "The crystal lies 58 meV per atom above another structure of this formula, one from OQMD in space group P4/mmm."]}, "run_times": {"this_property": ["r²SCAN single point with electric field gradients, 2 runs (4 atoms): 20 s (17×17×17 k-mesh) and 22 s (23×23×23 k-mesh) on 4 vCPUs (Intel Xeon).", "r²SCAN single point (4 atoms, 14×14×14 k-mesh): 11 s on 4 vCPUs (Intel Xeon).", "Together these used 3.5 vCPU-minutes."]}}